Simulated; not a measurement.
{"formula": "MnNiPtAl", "space_group": "F-43m", "property": "Bader charges", "method": {"name": "r²SCAN, with Bader's analysis of the density", "program": "our DFT code", "known_error": "In our tests on over 100 crystals, our DFT code's and VASP's mean charges of an element differed by 0.01 e in the median, and by about 0.3 e at most, in perchlorates, where our DFT code's match a calculation with all the electrons."}, "notes": ["A Bader charge is not an oxidation state: in a salt it's usually smaller, and in an alloy it also counts how the atoms share the space.", "Our own script averages the atoms' charges, and gives any maximum of the density on a bond between two like atoms of a non-metal or metalloid to those atoms.", "Electrons between the atoms, as in an electride, count as an atom's unless the density has a maximum there.", "The values leave out spin–orbit coupling.", "The remaining notes are on the crystal's structure and ground state.", "r²SCAN can give a metal moments that are too large, or that the real one lacks, and can choose the wrong order."], "caution": "The crystal's structure or ground state is in some doubt; see the notes after the results.", "values": {"mean_charges_e": {"Mn": 0.85, "Ni": -0.52, "Pt": -2.29, "Al": 1.96}, "mean_basin_volumes_Å3": {"Mn": 10.2, "Ni": 13.9, "Pt": 23.9, "Al": 5.8}}, "structure": {"cell": {"a": 5.993}, "sites": [["Mn", "4a", 0, 0, 0], ["Ni", "4c", 0.25, 0.25, 0.25], ["Pt", "4d", 0.75, 0.75, 0.75], ["Al", "4b", 0.5, 0.5, 0.5]], "relaxed_in": "r²SCAN", "starting_structure": "a calculated one from the Open Quantum Materials Database"}, "ground_state": {"method": "r²SCAN", "program": "our DFT code", "energy_above_hull_meV_per_atom": 28, "magnetic_order": "ferromagnetic"}, "notes_on_the_results": {"notes": ["The remaining notes are on the crystal's structure and ground state.", "Another structure of this formula, one from Alexandria in space group I-4m2, lies 20 meV per atom below the crystal."]}, "run_times": {"this_property": ["Our DFT code, r²SCAN single point with Bader charges (4 atoms, 16×16×16 k-mesh, spin-polarised): 76 s on 4 vCPUs (Intel Xeon)."]}}